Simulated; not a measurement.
{"formula": "Rb2KNaPb4", "space_group": "Cmcm", "property": "electric field gradients and quadrupole couplings", "method": {"name": "r²SCAN", "program": "dft", "known_error": "In our tests on 74 crystals, 83 quadrupole couplings of various elements lay typically 10% from the measured ones, and within 25% four times in five, though small ones can be far off."}, "notes": ["The gradients are for atoms at rest. Vzz is the tensor's principal value of largest size. A coupling is the size of eQVzz/h, for the isotope's tabulated quadrupole moment Q (Stone, IAEA, INDC(NDS)-0833, 2021). A site's number counts its element's sites in the structure's order.", "Spin–orbit coupling is left out, which can move the gradients at and beside Pb. In our tests it moved some heavy elements' by next to nothing, and Bi's in Bi₂Se₃ by over half.", "We haven't compared a gradient at Pb1 and Pb2 with measurement, so the known error doesn't cover it.", "The remaining notes are on the crystal's structure and ground state.", "Without spin–orbit coupling, the gap in r²SCAN of a compound of Pb, Bi or Po can be far wider than the real one, as it is in PbTe and Bi₂Te₃."], "caution": "Some of these results are doubtful; see the notes after them.", "structure": {"cell": {"a": 7.093, "b": 17.239, "c": 10.8}, "sites": [["Rb", "8f", 0, 0.3894, 0.0575], ["K", "4c", 0, 0.7508, 0.25], ["Na", "4a", 0, 0, 0], ["Pb", "8f", 0, 0.1781, 0.1078], ["Pb", "8g", 0.2306, 0.053, 0.25]], "relaxed_in": "r²SCAN", "starting_structure": "a calculated one, made by putting other elements into a structure from the Materials Project or the Crystallography Open Database and relaxing it with the learned potential PET-OMat"}, "values": {"sites": {"Rb": {"Vzz_1e21_V_per_m2": -1.51, "asymmetry": 0.1, "isotope": "87Rb", "quadrupole_coupling_size_MHz": 4.86, "highest_NQR_line_MHz": 2.44}, "K": {"Vzz_1e21_V_per_m2": -0.97, "asymmetry": 0.76, "isotope": "39K", "quadrupole_coupling_size_MHz": 1.41, "highest_NQR_line_MHz": 0.769}, "Na": {"Vzz_1e21_V_per_m2": -1.49, "asymmetry": 0.03, "Vzz_axis": "at 33° to its shortest bond (to Pb)", "isotope": "23Na", "quadrupole_coupling_size_MHz": 3.74, "highest_NQR_line_MHz": 1.87}, "Pb1": {"Vzz_1e21_V_per_m2": 10.8, "asymmetry": 0.9}, "Pb2": {"Vzz_1e21_V_per_m2": 25.1, "asymmetry": 0.57}}}, "ground_state": {"method": "r²SCAN", "program": "dft", "energy_above_hull_meV_per_atom": 9, "magnetic_order": "none"}, "notes_on_the_results": {"notes": ["Among the atoms of Na, Vzz lies along 2 different directions.", "Where the asymmetry is near 1, Vzz's sign and axis say little."]}, "run_times": {"this_property": ["r²SCAN single point with electric field gradients (16 atoms, 72 k-points): 42 s on 4 vCPUs (Intel Xeon)."]}}